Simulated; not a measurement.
{"formula": "Rb2YbI4", "space_group": "I4/mmm", "property": "relaxed structure and formation energy", "method": {"name": "r²SCAN+rVV10", "program": "our DFT code", "known_error": "On compounds with a large volume per atom in our tests, it missed measured formation enthalpies by 0.06 eV per atom and volumes by 1.7% on average. Its competing phases and elements may have used any of our builds. Put on one zero, their energies agreed within 0.13 meV per atom in nine of ten, but about one magnetic run in fifty ended in another state."}, "notes": ["A learned potential took the relaxation's first steps, and DFT finished it. No distortion of lower symmetry was looked for, except any that an order of spins or orbitals brings, so the crystal may be unstable against one.", "The values with spin–orbit coupling rest on a further run, with no atom moved. All the others leave it out. In our tests on six compounds, our DFT code and VASP differed by 0.01 eV per atom on average in the coupling's effect on the formation energy.", "The hull is built from a list of measured and predicted phases of these elements, in the same method. Most of those were relaxed by a learned potential and then loosely by DFT, which in a few left the potential's cell as it was.", "A label such as I1 counts that element's sites, in the structure's order.", "The formation energy is relative to bcc Rb, fcc Yb and solid I₂.", "Our list of phases has no other structure of this formula, so none was compared.", "r²SCAN binds trivalent Yb too weakly, by about 0.6 eV for each Yb atom beyond its usual error, and divalent YbCl₂ by 0.4, in our tests against measurement.", "With spin–orbit coupling a gap in r²SCAN+rVV10 is usually too narrow, so it needn't be nearer the real one than the gap without."], "structure": {"cell": {"a": 6.011, "c": 18.299}, "sites": [["Rb", "4e", 0, 0, 0.3632], ["Yb", "2a", 0, 0, 0], ["I", "4c", 0, 0.5, 0], ["I", "4e", 0, 0, 0.1685]], "relaxed_in": "r²SCAN+rVV10", "before_relaxation": {"source": "a calculated one from the Alexandria database", "space_group": "I4/mmm", "cell": {"a": 6.129, "c": 18.624}, "sites": [["Rb", "4e", 0, 0, 0.361], ["Yb", "2a", 0, 0, 0], ["I", "4c", 0, 0.5, 0], ["I", "4e", 0, 0, 0.1665]]}}, "values": {"formation_energy_eV_per_atom": -1.685, "energy_above_hull_meV_per_atom": 59, "cohesive_energy_eV_per_atom": 3.07, "band_gap_eV": 0.99, "gap_is_direct": true, "least_direct_gap_eV": 0.99, "density_g_per_cm3": 4.28, "volume_Å3_per_atom": 47.23, "magnetic_order": "none", "formation_energy_with_spin_orbit_eV_per_atom": -1.652, "band_gap_with_spin_orbit_eV": 0.44, "least_direct_gap_with_spin_orbit_eV": 0.44, "dimensions_of_bonding": 3, "is_polar": false, "nearest_neighbours_Å": {"Yb–I": 3.01, "Rb–I": 3.56}, "neighbours": {"Rb": "9 I (1 at 3.56, 4 at 3.91 and 4 at 4.29 Å)", "Yb": "6 I (4 at 3.01 and 2 at 3.08 Å) [YbI₆ octahedron]", "I1": "2 Yb at 3.01 Å (180° apart) and 4 Rb at 3.91 Å", "I2": "1 Yb at 3.08 Å and 5 Rb (1 at 3.56 and 4 at 4.29 Å)"}, "lowest_mixture_of_other_formulas": [{"formula": "Rb4YbI6", "space_group": "R-3c", "share_of_atoms": 0.524, "formation_energy_eV_per_atom": -1.735, "structure_is_from": "the Materials Project"}, {"formula": "RbYbI3", "space_group": "Pnma", "share_of_atoms": 0.476, "formation_energy_eV_per_atom": -1.754, "structure_is_from": "the Materials Project"}], "energy_above_that_mixture_meV_per_atom": 59}, "notes_on_the_results": {"notes": ["Through its 6 I, Yb shares corners with 4 Yb (Yb–I–Yb 180°). That count leaves out Rb.", "No moments survive from a start with parallel spins.", "The band gap is direct, at Γ. r²SCAN puts ytterbium's filled 4f states too high, so the real gap may be much wider than r²SCAN's."]}, "run_times": {"relaxation_and_ground_state": ["The learned potential PET-MAD, first guess at the structure, which DFT may not use (7 atoms): 13 s on 4 vCPUs (AMD EPYC).", "Our DFT code, r²SCAN+rVV10 single point, 3 runs (7 atoms): from 8 s (32 k-points) to 28 s (32 k-points, spin-polarised) on 4 vCPUs, summing to 50 s.", "Our DFT code, r²SCAN+rVV10 relaxation (7 atoms, 75 k-points, 6 steps): 33 s on 4 vCPUs (Intel Xeon).", "Our DFT code, r²SCAN+rVV10 relaxation (7 atoms, 147 k-points, 2 steps): 5 s on 16 vCPUs (AMD EPYC).", "Our DFT code, r²SCAN+rVV10 single point with band energies, 2 runs (7 atoms, 75 k-points): 11 s (bands at 3 k-points) and 26 s (bands at 58 k-points) on 4 vCPUs (Intel Xeon).", "Our DFT code, r²SCAN+rVV10+SOC single point with band energies, 2 runs (7 atoms, 32 k-points): 6 s (bands at 7 k-points) and 13 s (with a search for the band edges over many further k-points) on 16 vCPUs.", "Together these used 15 vCPU-minutes."]}}